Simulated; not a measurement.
{"formula": "TiRh3Ga2", "space_group": "P4/mmm", "property": "Bader charges", "method": {"name": "r²SCAN, with Bader's analysis of the density", "program": "our DFT code", "known_error": "In our tests on over 100 crystals, our DFT code's and VASP's mean charges of an element differed by 0.01 e in the median, and by about 0.3 e at most, in perchlorates, where our DFT code's match a calculation with all the electrons."}, "notes": ["Sites are numbered by element in the order of the structure's list, and are given only where an element's atoms differ by 0.05 e or more.", "A Bader charge is not an oxidation state: in a salt it's usually smaller, and in an alloy it also counts how the atoms share the space.", "Our own script averages the atoms' charges, and gives any maximum of the density on a bond between two like atoms of a non-metal or metalloid to those atoms.", "Electrons between the atoms, as in an electride, count as an atom's unless the density has a maximum there."], "caution": "The crystal's structure or ground state is in some doubt; see the notes after the results.", "structure": {"cell": {"a": 2.926, "c": 9.768}, "sites": [["Ti", "1a", 0, 0, 0], ["Rh", "1d", 0.5, 0.5, 0.5], ["Rh", "2h", 0.5, 0.5, 0.1779], ["Ga", "2g", 0, 0, 0.338]], "relaxed_in": "r²SCAN", "starting_structure": "a calculated one from the Alexandria database"}, "values": {"mean_charges_e": {"Ti": 1.48, "Rh": -0.91, "Ga": 0.62}, "charges_of_unlike_sites_e": {"Rh1": -0.67, "Rh2": -1.03}, "mean_basin_volumes_Å3": {"Ti": 9.6, "Rh": 17.4, "Ga": 10.9}}, "ground_state": {"method": "r²SCAN", "program": "our DFT code", "energy_above_hull_meV_per_atom": 92, "magnetic_order": "none"}, "notes_on_the_results": {"notes": ["The remaining notes are on the crystal's structure and ground state.", "Started from a learned potential's guess instead, DFT relaxes the crystal into another form, with space group P4/mmm and 13.98 Å³ per atom, which is 10 meV per atom lower, and which the energy above the hull doesn't count."]}, "run_times": {"this_property": ["Our DFT code, r²SCAN single point with Bader charges (6 atoms, 1,014 k-points): 10 s on 4 vCPUs (AMD EPYC)."]}}